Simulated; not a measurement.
{"formula": "La2ZrZn", "space_group": "P4mm", "property": "relaxed structure and formation energy", "method": {"name": "r²SCAN", "program": "dft", "known_error": "On alloys and other crystals with few anions or none in our tests, it missed measured formation enthalpies by 0.05 eV per atom and volumes by 1.5% on average. Its competing phases and elements may have used any of our builds. Put on one zero, their energies agreed within 0.13 meV per atom in nine of ten, but about one magnetic run in fifty ended in another state."}, "notes": ["The hull is built from a list of measured and predicted phases of these elements, in the same method. Most of those were relaxed by a learned potential and then loosely by DFT, which in a few left the potential's cell as it was.", "In our tests the cohesive energies of 22 transition metals missed by 0.4 eV per atom on average, and a compound carries its elements' errors in proportion.", "The states at the Fermi level are averaged over about 0.1 eV.", "A label such as La1 counts that element's sites, in the structure's order.", "Our list of phases has no other structure of this formula, so none was compared."], "caution": "Some of these results are doubtful; see the notes after them.", "structure": {"cell": {"a": 3.558, "c": 8.585}, "sites": [["La", "1a", 0, 0, 0], ["La", "1b", 0.5, 0.5, 0.3234], ["Zr", "1a", 0, 0, 0.5978], ["Zn", "1b", 0.5, 0.5, 0.7569]], "relaxed_in": "r²SCAN", "before_relaxation": {"source": "a calculated one from the Alexandria database", "space_group": "P4mm", "cell": {"a": 3.547, "c": 8.597}, "sites": [["La", "1a", 0, 0, 0], ["La", "1b", 0.5, 0.5, 0.319], ["Zr", "1a", 0, 0, 0.5878], ["Zn", "1b", 0.5, 0.5, 0.7546]]}}, "values": {"formation_energy_eV_per_atom": -0.075, "energy_above_hull_meV_per_atom": 106, "cohesive_energy_eV_per_atom": 3.83, "band_gap_eV": 0.0, "states_at_fermi_level_per_eV_per_atom": 0.9, "unenhanced_sommerfeld_coefficient_mJ_per_K2_per_mol_of_atoms": 2.11, "density_g_per_cm3": 6.64, "volume_Å3_per_atom": 27.17, "magnetic_order": "antiferromagnetic", "kind_of_order_is_decided_in_this_method": true, "net_moment_μB_per_formula_unit": 0.0, "dimensions_of_bonding": 3, "is_polar": true, "nearest_neighbours_Å": {"Zr–Zn": 2.86, "La–Zn": 3.27, "La–Zr": 3.45}, "neighbours": {"La1": "4 Zn at 3.27 Å, 1 Zr at 3.45 Å and 8 La (4 at 3.56 and 4 at 3.75 Å)", "La2": "4 Zr at 3.45 Å, 8 La (4 at 3.56 and 4 at 3.75 Å) and 1 Zn at 3.72 Å", "Zr": "4 Zn at 2.86 Å, 5 La at 3.45 Å and 4 Zr at 3.56 Å", "Zn": "4 Zr at 2.86 Å, 5 La (4 at 3.27 and 1 at 3.72 Å) and 4 Zn at 3.56 Å"}, "lowest_mixture_of_other_formulas": [{"formula": "La2Zn", "space_group": "I4/mmm", "share_of_atoms": 0.75, "formation_energy_eV_per_atom": -0.242, "structure_is_by_analogy": true}, {"formula": "Zr", "share_of_atoms": 0.25}], "energy_above_that_mixture_meV_per_atom": 106}, "notes_on_the_results": {"notes": ["DFT reaches this structure both by itself and after a learned potential has taken the relaxation's first steps. No distortion of lower symmetry was looked for, except any that an order of spins or orbitals brings, so the crystal may be unstable against one.", "The formation energy is relative to double hcp La, ω-Zr (lower in r²SCAN than its usual form) and hcp Zn.", "DFT often gives a metal weak moments that the real one lacks, so this one's may not be real."]}, "run_times": {"relaxation_and_ground_state": ["The learned potential PET-MAD, first guess at the structure, which DFT may not use (4 atoms): 13 s on 4 vCPUs (Intel Xeon).", "r²SCAN single point, 26 runs: from 7 s (4 atoms, 294 k-points, light settings) to 50 s (8 atoms, 144 k-points, spin-polarised, light settings) on 4 vCPUs (AMD EPYC), summing to 8.2 min.", "r²SCAN single point, 2 runs (8 atoms, 1,014 k-points, spin-polarised): 30 to 48 s each on 16 vCPUs (AMD EPYC).", "r²SCAN relaxation, 6 runs (4 atoms): from 9 s (384 k-points, 4 steps) to 59 s (384 k-points, spin-polarised, 6 steps) on 4 vCPUs (AMD EPYC), summing to 3.1 min.", "r²SCAN relaxation, 6 runs: from 19 s (4 atoms, 1,960 k-points, 7 steps) to 1.9 min (4 atoms, 2,028 k-points, spin-polarised, 7 steps) on 16 vCPUs (AMD EPYC), summing to 4.5 min.", "r²SCAN single point with band energies (8 atoms, 1,014 k-points, bands at 123 k-points, spin-polarised): 35 s on 16 vCPUs (AMD EPYC).", "Together these used 2.5 vCPU-hours."]}}